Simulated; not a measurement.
{"formula": "Ba2BiVO6", "space_group": "Cmc2_1", "property": "refractive index and optical absorption", "method": {"name": "r²SCAN by independent particles, moved to HSE06's gap, without excitons, local fields, phonons or spin–orbit coupling", "program": "dft", "known_error": "In our tests on 54 crystals with direct gaps over 1.2 eV, it missed the refractive index measured below the gap by 3% on average, while Abbe numbers were about a quarter too high, and absorption near the edge was often only half the measured."}, "notes": ["If p, d or f levels of Bi form a band edge, spin–orbit coupling mixes them, which can brighten a weak or forbidden transition, though not one that parity forbids, and can shrink the spread between polarisations.", "The onsets share the error of HSE06's gap. In our tests on 35 oxides of early transition metals to which it gave over 4 eV, HSE06's gap was always wider than the measured one, mostly an edge of absorption, by 1.0 eV on average.", "Coordinates of k are in the reciprocal axes of the conventional cell.", "The remaining notes are on the crystal's structure and ground state.", "With spin–orbit coupling a gap in r²SCAN is usually too narrow, so it needn't be nearer the real one than the gap without."], "caution": "Some of these results are doubtful; see the notes after them.", "structure": {"cell": {"a": 10.047, "b": 12.803, "c": 5.86}, "sites": [["Ba", "8b", 0.1977, 0.1117, 0], ["Bi", "4a", 0, 0.4232, 0.0227], ["V", "4a", 0, 0.1873, 0.4527], ["O", "4a", 0, 0.0619, 0.3465], ["O", "4a", 0, 0.191, 0.7442], ["O", "8b", 0.1338, 0.4944, 0.762], ["O", "8b", 0.139, 0.2454, 0.3405]], "relaxed_in": "r²SCAN", "starting_structure": "a calculated one from the Open Quantum Materials Database"}, "values": {"refractive_index_at_long_wavelengths": 1.96, "electronic_permittivity": 3.83, "refractive_index_at_589_nm": 2.01, "refractive_index_at_589_nm_by_polarisation": {"along a": 2.01, "along b": 1.94, "along c": 2.07}, "birefringence_at_long_wavelengths": 0.114, "birefringence_at_589_nm": 0.128, "abbe_number": 26, "onset_of_direct_absorption_at_1_per_μm_eV": 4.29, "onset_above_band_gap_eV": 0.26, "onset_of_direct_absorption_at_10_per_μm_eV": 5.07, "direct_absorption_at_589_nm_per_μm": 0, "efficiency_of_an_ideal_solar_cell_0.5_μm_thick_by_direct_absorption_percent": 0.0}, "ground_state": {"method": "r²SCAN", "program": "dft", "energy_above_hull_meV_per_atom": 44, "magnetic_order": "none"}, "notes_on_the_results": {"notes": ["Every transition is moved up by 0.74 eV, which makes the least direct gap 4.04 eV, as in HSE06. That is also its band gap, to within 0.02 eV.", "The transition across r²SCAN's least direct gap, at a point near k = (0.67, 0, 0), is weak: its Kane energy 2|p|²/m is 0.03 eV, as a mean over polarisations (0.00 along a, 0.09 along b and 0.00 along c). The first transition at that point whose mean Kane energy is 1 eV or more lies 1.42 eV higher.", "Some polarisation reaches 1 per μm at 4.27 eV, and at 4.86 eV all of them do, a spread of 0.60 eV. By axis, it is first reached at 4.86 eV along a, 4.33 eV along b and 4.27 eV along c.", "Up to 11 eV, the mean ε₂, smoothed, has peaks of 4.2 at 5.5 eV, 5.4 at 6.6 eV and 5.8 at 8.4 eV.", "Spin–orbit coupling, which is left out, narrows the least direct gap by 0.28 eV, and may move the onsets by as much.", "The remaining notes are on the crystal's structure and ground state.", "Without spin–orbit coupling, a wide gap in r²SCAN of an oxide of Bi is typically within about 10% of the measured edge of absorption."]}, "run_times": {"this_property": ["HSE06 single point with band energies (20 atoms, 16 k-points, bands at 1 k-point): 72 s on 16 vCPUs (Intel Xeon).", "r²SCAN single point with independent-particle optics, 2 runs (20 atoms, 54 k-points): 59 s (1 k-point for the optics, 66 empty bands) and 14 min (104 empty bands) on 4 vCPUs (Intel Xeon).", "Together these used 77 vCPU-minutes."]}}